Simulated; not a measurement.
{"film": "amorphous In–Ga–Zn oxide (In:Ga:Zn = 1:1:4)", "defect": "an oxygen vacancy", "method": "Plane-wave PAW DFT in VASP 6.6.1, with the potentials In_d, Ga_d_GW, Zn, O and H, at 450 eV, in a periodic amorphous cell of about 72 metal atoms, made self-consistent at the one k-point (¼, ¼, ¼). Each run begins with a rough one in PBEsol, which in a charged cell gives a BRMIX warning, as it starts from neutral atoms. Every run is a single point at a structure that r²SCAN relaxed in our DFT code, in a cell that a learned potential had quenched. A defect's structure is a minimum from a search about one site. It needn't be the lowest there, nor its charge the stable one. The cell has one defect for about 100 O, and a uniform background cancels any charge. Its O are matched to the perfect film's by the least movement, which also names any vacant site, and a distance from the defect is from the nearest of that site and its H. r²SCAN and LAK are meta-GGAs, and HSE06 is a screened hybrid. A quadrupole coupling, as NMR sees it, is C_Q = eQV_zz/h, where V_zz is the largest principal value in size of the electric field gradient at the nucleus, with the atoms at rest and no spin. η is that tensor's asymmetry, from 0 to 1, and near 1 the sign of C_Q means little. Q is 2.85783 for ²H, −25.58 for ¹⁷O, 772 for ¹¹⁵In, 107 for ⁷¹Ga and 122 for ⁶⁷Zn, in mb (Pyykkö, Mol. Phys. 116, 1328, 2018), the last good to 8%. The cores are frozen, so their polarisation is left out. The atoms described are any H, any hydroxyl's O, the nearest metal to any H on metal and, where electrons are trapped, the nearby metal or pair of metals whose spheres gain most s electrons in r²SCAN. Beside an H, those must also match the metals that hold the electrons in our DFT code. If that leaves no O or no metal, the most changed one is added, which is that within 4 Å whose 1s level the defect moves most, up or down. In, Ga and Zn count as bonded to O within 2.65, 2.35 and 2.5 Å, and to H within 2.45, 2.2 and 2.25, and H to O within 1.3.", "film's_making": "The film is modelled by 6 cubic, periodic and stoichiometric cells of 156 atoms, with no surface and no hydrogen of their own. A learned potential cooled each from a melt, at 10 K/ps from 1,900 to 700 K, at no pressure. 2 more of this film's cells were dropped for beginning to crystallise. r²SCAN relaxed the cells to zero pressure, though a cube keeps a shear stress of about 1 GPa, and aged them: it put a vacancy (neutral, and +2) or a proton at each O, or a hydride beside each metal atom, relaxed, undid that and relaxed again, and kept any form that was over 0.04 eV lower with no O–O or metal–metal bond. A wider search can still find lower ones. A sputtered or ALD film isn't made so, and its structure may differ.", "known_errors": "Against PySCF's r²SCAN with all electrons in 11 small molecules, the gradients at In, Ga and Zn were on average 10 to 12% too small with the usual potentials, and 2 to 4% with semicore ones, which free the next s and p shells. With either they were about 4% too small at O, and 3% too large at H. In four cells of amorphous InGaZnO₄, semicore potentials raised In's by 10%, Ga's by 9% and Zn's by 4%. No value here is corrected for that. In five defects' cells with the usual potentials, a cutoff of 600 eV or four k-points moved an element's in r²SCAN by under 1% on average. No larger cell was tried, and no second code has repeated a film.", "lab_check": "Against seven measured couplings of Zn, Ga and O in crystalline oxides and hydroxides, r²SCAN's median miss was 20%, which misses our bar of 15%, LAK's 20% and HSE06's 18%. r²SCAN's were 20 to 26% too small at three Ga, 43% at the one Zn, and up to 17% too large at three O. With semicore potentials, which we tried afterwards, its median miss was 18%. We found none at In or H, or in a film.", "series": "Quadrupole couplings: oxygen vacancies in amorphous In–Ga–Zn oxide (In:Ga:Zn = 1:1:4)", "cell": {"name": "cell 6, site 94", "atoms_with_no_defect": "In12 Ga12 Zn48 O84", "side_Å": 12.51, "film's_density_g/cm³": 5.7}, "charge": "+2", "metals_about_the_vacant_site_in_the_perfect_film": "InGaZn2", "atoms_within_4_Å_of_the_defect_or_described_below,_by_their_numbers_in_this_cell,_xyz_in_Å": "the vacant site: 0.00 0.00 0.00; O 148: -1.05 -0.56 -1.06; Zn 37: -0.17 1.50 -1.48; O 79: 1.64 1.16 -0.95; Zn 58: -2.20 -0.37 0.51; Ga 17: -0.01 -2.14 -0.90; O 119: 0.80 -2.14 0.77; In 7: 2.17 0.86 1.06; O 103: -1.35 -0.60 2.29; Ga 15: 0.21 -1.59 2.46; O 102: 1.22 -1.92 -2.25; Zn 68: 2.27 -0.19 -2.31; O 150: 1.55 -0.34 2.83; Ga 19: -2.02 -0.26 -2.68; O 153: -3.23 1.13 0.00; O 126: -1.05 3.13 -1.04; O 118: -1.10 1.27 -3.23; O 154: 1.70 2.31 2.47; O 143: -1.83 2.67 2.04; Zn 55: -2.52 2.92 0.24; O 141: -0.98 -3.73 -0.84; O 80: 3.80 -0.43 1.12", "nuclei": [{"nucleus": "¹⁷O of atom 148", "is": "the most changed O within 4 Å", "neighbours_(and_how_many_O_each_metal_has)": "Ga at 1.90 Å (4 O), Ga at 1.91 Å (4 O), Zn at 1.95 Å (4 O), Zn at 2.27 Å (4 O)", "from_the_defect_Å": 1.59, "in_the_perfect_film": "Ga at 1.84 Å (4 O), Ga at 1.88 Å (5 O), Zn at 2.02 Å (5 O), Zn at 2.25 Å (5 O)", "moved_from_there_Å": 1.06, "in_the_perfect_film_in_r²SCAN": {"C_Q_MHz": -3.85, "η": 0.67}, "C_Q_MHz": {"r²SCAN": -2.52, "LAK": -2.4, "HSE06": -2.66}, "η": {"r²SCAN": 0.8, "LAK": 0.81, "HSE06": 0.78}}, {"nucleus": "¹¹⁵In of atom 7", "is": "the most changed metal within 4 Å", "neighbours": "O at 2.08, 2.08, 2.10, 2.22 and 2.38 Å; nearest metal Zn at 3.00 Å", "from_the_defect_Å": 2.56, "in_the_perfect_film": "O at 2.08, 2.10, 2.11, 2.21 and 2.28 Å; nearest metal Zn at 3.06 Å", "moved_from_there_Å": 0.48, "in_the_perfect_film_in_r²SCAN": {"C_Q_MHz": 179, "η": 0.81}, "C_Q_MHz": {"r²SCAN": 326, "LAK": 322, "HSE06": 344}, "η": {"r²SCAN": 0.34, "LAK": 0.34, "HSE06": 0.34}}], "other_atoms_within_4_Å": {"columns": "the atom (and its neighbours), its distance from the defect in Å, C_Q in MHz in the perfect film in r²SCAN, the same here in r²SCAN, LAK and HSE06, and η here in r²SCAN", "rows": ["Zn 37 (4 O) 2.11 -18.7 36.2 36.8 36.6 0.42", "O 79 (InZn3) 2.22 -1.90 -2.48 -2.35 -2.69 0.43", "Zn 58 (4 O, was 5 O) 2.28 21.1 15.5 15.7 15.8 0.88", "Ga 17 (4 O, was 5 O) 2.32 11.6 -13.4 -13.3 -13.9 0.51", "O 119 (Ga2Zn) 2.41 4.49 4.58 4.25 4.79 0.68", "O 103 (InGaZn2) 2.73 -3.30 -3.05 -2.83 -3.22 0.43", "Ga 15 (4 O) 2.94 -9.8 -12.4 -12.3 -13.1 0.54", "O 102 (GaZn3) 3.20 -2.65 -2.75 -2.63 -2.89 0.50", "Zn 68 (4 O) 3.24 12.6 -10.6 -10.8 -11.1 0.85", "O 150 (InGaZn2) 3.25 1.54 0.50 0.44 0.58 0.23", "Ga 19 (4 O) 3.37 9.9 14.0 14.1 14.8 0.86", "O 153 (GaZn2) 3.42 4.80 4.71 4.47 4.83 0.38", "O 126 (GaZn2, was InGaZn2) 3.46 1.42 2.20 2.00 2.34 0.72", "O 118 (InGaZn2) 3.64 3.01 -2.40 2.25 -2.59 0.90", "O 154 (InZn3) 3.78 3.54 3.51 3.37 3.62 0.72", "O 143 (In2Zn2) 3.83 -2.27 -2.10 -1.94 -2.25 0.30", "Zn 55 (4 O) 3.86 13.6 13.1 13.4 13.4 0.21", "O 141 (InGaZn2) 3.95 1.65 -2.54 -2.39 -2.69 0.43", "O 80 (In2Zn2) 3.98 2.37 2.63 2.49 2.75 0.78"]}, "run_times": ["r²SCAN ground state, with core levels and field gradients, in VASP, 2 runs (155 to 156 atoms): 728 to 740 s each on 16 vCPUs (Intel Xeon).", "LAK ground state, with core levels and field gradients, in VASP (155 atoms): 934 s on 16 vCPUs (AMD EPYC).", "HSE06 ground state, with core levels and field gradients, in VASP (155 atoms): 2,409 s on 16 vCPUs (Intel Xeon)."]}